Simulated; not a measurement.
{"formula": "RuO2", "space_group": "P4_2/mnm", "property": "relaxed structure and ground state", "method": {"name": "optB88-vdW", "program": "VASP 6.6.1", "in_general": "The crystal is relaxed with density functional theory in VASP, a plane-wave PAW code, using optB88-vdW, a nonlocal van der Waals functional, with spin. DFT starts from a learned potential's guess (PET-MAD or PET-OMat) where that lies near the starting structure, and from the starting structure too where the guess goes far. A few collinear magnetic orders are tried wherever a moment survives, and the relaxation keeps the starting symmetry unless such an order lowers it. All this is at 0 K, for perfectly ordered crystals, without zero-point energy, spin–orbit coupling or a Hubbard U. VASP gives the energies, forces and stresses, and our own optimiser moves the atoms and the cell, with the stress corrected for the finite cutoff."}, "structure": {"cell": {"a": 4.511, "c": 3.129}, "sites": [["Ru", "2a", 0, 0, 0], ["O", "4f", 0.3057, 0.3057, 0]], "relaxed_in": "optB88-vdW", "starting_structure": "a measured one from the Crystallography Open Database", "before_relaxation": {"space_group": "P4_2/mnm", "cell": {"a": 4.492, "c": 3.107}, "sites": [["Ru", "2a", 0, 0, 0], ["O", "4f", 0.3058, 0.3058, 0]]}}, "values": {"volume_Å3_per_atom": 10.61, "density_g_per_cm3": 6.94, "formation_energy_eV_per_atom": -1.273, "band_gap_eV": 0.0, "magnetic_order": "none"}, "measured": ["Measured at an unlisted temperature: a = 4.492 Å and c = 3.107 Å (Baur and Khan, Acta Crystallographica B, 1971; COD 9007541). The relaxed volume is 1.6% larger. In the measured cell, the relaxed fractional coordinates put every atom within 0.01 Å of its measured place."], "notes_on_the_results": {"notes": ["Relaxed RuO₂: space group P4_2/mnm, 6 atoms in the primitive cell, 10.61 Å³ per atom, 6.94 g/cm³", "Neighbours: Ru has 6 O (2 at 1.95 and 4 at 2.00 Å) [RuO₆ octahedron, angles 77 to 103°]. O has 3 Ru (1 at 1.95 and 2 at 2.00 Å). The shortest Ru–Ru distance is 3.13 Å.", "Formation energy: −1.273 eV per atom, from hcp Ru (space group P6_3/mmc) and O₂ molecules.", "Magnetism: no moments. No lower state came from starting with parallel or opposed spins.", "Band gap (optB88-vdW): none, so it is a metal. The density of states at the Fermi level, averaged over about 0.1 eV, is 0.57 per eV per atom."]}, "run_times": {"this_calculation": ["VASP, optB88-vdW single point, 9 runs: from 18 s (6 atoms, 192 k-points, light settings) to 1.8 min (12 atoms, 96 k-points, spin-polarised, light settings) on 16 vCPUs, summing to 8.2 min.", "The learned potential PET-OMat, finite-difference Hessian to precondition DFT's relaxation, 2 runs (6 atoms): 9 to 13 s each on 4 vCPUs (AMD EPYC).", "VASP, optB88-vdW relaxation, 2 runs (6 atoms, 3 steps): 73 s (300 k-points) and 80 s (686 k-points) on 16 vCPUs (AMD EPYC).", "VASP, optB88-vdW single point with band energies (6 atoms, 648 k-points, bands at 183 k-points): 61 s on 16 vCPUs (AMD EPYC).", "Together these used 3.1 vCPU-hours."]}}